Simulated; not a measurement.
{"formula": "LaMg4Zn8", "space_group": "I4/mmm", "property": "relaxed structure and formation energy", "method": {"name": "r²SCAN", "program": "dft", "known_error": "On alloys and other crystals with few anions or none in our tests, it missed measured formation enthalpies by 0.05 eV per atom and volumes by 1.5% on average. Its competing phases and elements may have used any of our builds. Put on one zero, their energies agreed within 0.13 meV per atom in nine of ten, but about one magnetic run in fifty ended in another state."}, "notes": ["A learned potential took the relaxation's first steps, and DFT finished it. No distortion of lower symmetry was looked for, except any that an order of spins or orbitals brings, so the crystal may be unstable against one.", "The hull is built from a list of measured and predicted phases of these elements, in the same method. Most of those were relaxed by a learned potential and then loosely by DFT, which in a few left the potential's cell as it was.", "The states at the Fermi level are averaged over about 0.1 eV.", "A label such as Zn1 counts that element's sites, in the structure's order.", "The formation energy is relative to double hcp La, hcp Mg and hcp Zn.", "Our list of phases has no other structure of this formula, so none was compared."], "structure": {"cell": {"a": 9.38, "c": 5.187}, "sites": [["La", "2a", 0, 0, 0], ["Mg", "8i", 0.3486, 0, 0], ["Zn", "8f", 0.25, 0.25, 0.25], ["Zn", "8j", 0.2866, 0.5, 0]], "relaxed_in": "r²SCAN", "before_relaxation": {"source": "a guess, made by putting other elements into another crystal's structure, and relaxing or resizing it with learned potentials", "space_group": "I4/mmm", "cell": {"a": 9.36, "c": 5.174}, "sites": [["La", "2a", 0, 0, 0], ["Mg", "8i", 0.348, 0, 0], ["Zn", "8f", 0.25, 0.25, 0.25], ["Zn", "8j", 0.2865, 0.5, 0]]}}, "values": {"formation_energy_eV_per_atom": -0.233, "energy_above_hull_meV_per_atom": 0, "cohesive_energy_eV_per_atom": 1.97, "band_gap_eV": 0.0, "states_at_fermi_level_per_eV_per_atom": 0.23, "unenhanced_sommerfeld_coefficient_mJ_per_K2_per_mol_of_atoms": 0.55, "density_g_per_cm3": 5.52, "volume_Å3_per_atom": 17.55, "magnetic_order": "none", "dimensions_of_bonding": 3, "is_polar": false, "nearest_neighbours_Å": {"Zn–Zn": 2.59, "Mg–Zn": 2.83, "La–Mg": 3.27}, "neighbours": {"La": "4 Mg at 3.27 Å and 16 Zn (8 at 3.28 and 8 at 3.56 Å)", "Mg": "8 Zn (4 at 2.83, 2 at 2.89 and 2 at 3.04 Å), 5 Mg (1 at 2.84 and 4 at 3.28 Å) and 1 La at 3.27 Å", "Zn1": "6 Zn (2 at 2.59 and 4 at 2.70 Å), 4 Mg at 2.83 Å and 2 La at 3.56 Å [icosahedron]", "Zn2": "6 Zn (4 at 2.70 and 2 at 2.83 Å), 4 Mg (2 at 2.89 and 2 at 3.04 Å) and 2 La at 3.28 Å [distorted icosahedron]"}, "lowest_mixture_of_other_formulas": [{"formula": "LaMgZn5", "space_group": "Pnma", "share_of_atoms": 0.431, "formation_energy_eV_per_atom": -0.319, "structure_is_by_analogy": true}, {"formula": "MgZn2", "space_group": "P6_3/mmc", "share_of_atoms": 0.369, "formation_energy_eV_per_atom": -0.165, "structure_is_from": "the Materials Project"}, {"formula": "LaMg8Zn4", "space_group": "I4/mmm", "share_of_atoms": 0.2, "formation_energy_eV_per_atom": -0.171, "structure_is_from": "Alexandria"}], "energy_above_that_mixture_meV_per_atom": 0}, "notes_on_the_results": {"notes": ["The relaxed crystal is itself among the listed phases, one built by analogy with a form of SmMg₄Zn₈.", "No lower state came from starting with parallel spins."]}, "run_times": {"relaxation_and_ground_state": ["The learned potential PET-MAD, first guess at the structure, which DFT may not use (13 atoms): 13 s on 4 vCPUs (AMD EPYC).", "r²SCAN single point, 5 runs (13 atoms): from 8 s (160 k-points, light settings) to 17 s (384 k-points) on 4 vCPUs (AMD EPYC), summing to 66 s.", "r²SCAN relaxation, 2 runs (13 atoms): 11 s (160 k-points, 6 steps) and 12 s (384 k-points, 5 steps) on 16 vCPUs (AMD EPYC).", "r²SCAN single point with band energies (13 atoms, 180 k-points, bands at 129 k-points): 11 s on 16 vCPUs (AMD EPYC).", "Together these used 14 vCPU-minutes."]}}